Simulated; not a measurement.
{"property": "energy of a planar fault", "host": "InP", "host_structure": "wurtzite", "fault": "inversion domain boundary of the type IDB* on (1 1 -2 0)", "series": ["The inversion domain boundary of the type IDB* on (1 1 -2 0) in wurtzite crystals", "Planar faults in wurtzite InP"], "definition": "The energy is the excess over the perfect crystal, for each unit of the fault's area. The two elements change places across the boundary, and one side is shifted by c/2, so that as built no like atoms bond.", "method": "r²SCAN, with plane waves and PAW, in a periodic cell of 112 atoms with no vacuum, and two boundaries in its 59 Å. The learned potential PET-MAD relaxed 4 shaken starts, and 4 in cells doubled in the plane. r²SCAN relaxed the ideal structure, the potential's lowest and a shake of the best, with the atoms and the cell's third vector free. No atom was added or removed. The plane waves faded out smoothly about a cutoff of 360 eV, with Gaussian smearing of 0.01 eV, and energies are taken to zero width. It was relaxed on 4×4×1 k-points, and its energy is on 7×7×1. The DFT code's search for lower electronic states ran on each final structure, and included magnetic ones. HSE06, PBEsol and LDA repeated it as single points on r²SCAN's structures, at 300, 300 and 300 eV. The structures were scaled by 0.995 for PBEsol and 0.986 for LDA, which brings the pure host to that functional's own volume. HSE06 took the coarser mesh, and its energies add r²SCAN's change from that to the finer one. TASK gave band edges alone. There is no spin–orbit coupling, and no vibration or temperature. Neighbours are listed out to 3.12 Å, or to 1.22 times the nearest one's distance if that is more.", "known_errors": "Boundaries of this sort haven't been checked against measurements. Cells half as long again moved 14 faults' energies by 1.2 mJ/m² (0.5%) on average, and at most by 9 (2.5%). A search with about three times the starts changed none of 19 boundaries drawn at random.", "fault_energy_mJ_per_m2": {"r2SCAN": 207, "HSE06": 196, "PBEsol": 200, "LDA": 219}, "agreement": "The methods agree on the sign. They span 23, or 11% of their mean size.", "band_edges": {"about": "These are one-electron levels of the repeated cell, with no exciton. Each shift is from the perfect crystal's edge, aligned by the atoms' potentials midway between faults, and a narrowing over the gap means that the bands overlap. r²SCAN looked for the edges at the crystal's valleys and along lines of the plane's zone, and the other functionals took its best k-points, which are in the cell's first two reciprocal vectors. A share is a level's within 4 Å of a fault's middle, where 29% of the atoms lie. A level that the fault binds weakly or repels depends on the faults' spacing. A shift away from the gap comes from the repetition, and a lone fault has none. Against 12 measured falls of an exciton's energy at stacking faults, HSE06's narrowing had a median error of 23% (0.03 eV). It was within 15% for six of seven faults in 4H-SiC and 78% too large for the (4,1) fault, and 31 to 52% too small in GaN, ZnO and GaAs. Other boundaries' levels weren't checked. Cells half as long again moved five narrowings by 0.02 eV (14%) on average, and more than doubled 3C-SiC's, which is polar.", "HSE06": {"perfect_gap_eV": 1.414, "narrowing_eV": -0.033, "last_filled_level": {"shift_eV": -0.007, "share_near_a_fault": 0.26, "k_in_the_plane": [0.0, 0.0]}, "first_empty_level": {"shift_eV": 0.026, "share_near_a_fault": 0.26, "k_in_the_plane": [0.0, 0.0]}}, "r2SCAN": {"perfect_gap_eV": 1.1, "narrowing_eV": -0.031, "last_filled_level": {"shift_eV": -0.005, "share_near_a_fault": 0.26, "k_in_the_plane": [0.0, 0.0]}, "first_empty_level": {"shift_eV": 0.025, "share_near_a_fault": 0.26, "k_in_the_plane": [0.0, 0.0]}}, "TASK": {"perfect_gap_eV": 1.904, "narrowing_eV": -0.034, "last_filled_level": {"shift_eV": -0.005, "share_near_a_fault": 0.26, "k_in_the_plane": [0.0, 0.0]}, "first_empty_level": {"shift_eV": 0.029, "share_near_a_fault": 0.24, "k_in_the_plane": [0.0, 0.0]}}, "agreement_on_the_narrowing": "The methods agree on the sign. They span 0.003, or 9% of their mean size."}, "at_the_fault_r2SCAN": {"energy_for_each_cell_of_the_plane_meV": 640.0, "area_of_that_cell_ang2": 49.43, "on_the_coarser_mesh_mJ_per_m2": 207, "expansion_along_the_normal_ang": 0.106, "nearest_inequivalent_atoms": [{"element": "In", "height_ang": -5.27, "neighbours_ang": "3 P at 2.555, 1 P at 2.562", "bader_charge_e": 0.98}, {"element": "P", "height_ang": -5.26, "neighbours_ang": "2 In at 2.555, 2 In at 2.561", "bader_charge_e": -0.98}, {"element": "P", "height_ang": -3.19, "neighbours_ang": "1 In at 2.544, 2 In at 2.551, 1 In at 2.556", "bader_charge_e": -0.98}, {"element": "In", "height_ang": -3.18, "neighbours_ang": "1 P at 2.542, 2 P at 2.551, 1 P at 2.559", "bader_charge_e": 0.99}, {"element": "In", "height_ang": -1.15, "neighbours_ang": "1 P at 2.527, 1 P at 2.544, 2 P at 2.574", "bader_charge_e": 0.99}, {"element": "P", "height_ang": -1.11, "neighbours_ang": "1 In at 2.527, 1 In at 2.542, 2 In at 2.574", "bader_charge_e": -1.0}]}, "starts_on_the_coarser_mesh_r2SCAN": [{"start": "the ideal structure", "atoms": 112, "energy_mJ_per_m2": 207, "sideways_move_from_the_ideal_ang": 0.12, "ended": "as the one given"}, {"start": "the potential's lowest", "atoms": 112, "energy_mJ_per_m2": 207, "sideways_move_from_the_ideal_ang": 0.12}, {"start": "a shake of the best", "atoms": 112, "energy_mJ_per_m2": 207, "sideways_move_from_the_ideal_ang": 0.13}], "perfect_crystal_r2SCAN": {"space_group": "P6_3mc (186)", "unstrained_cell_to_which_the_indices_refer": {"a_ang": 4.169, "b_ang": 4.169, "c_ang": 6.846, "alpha": 90.0, "beta": 90.0, "gamma": 120.0}, "bulk_modulus_at_fixed_shape_and_sites_GPa": 68, "unstrained_gap_eV": 1.1, "atoms": [{"element": "In", "neighbours_ang": "3 P at 2.556, 1 P at 2.564", "bader_charge_e": 0.98}, {"element": "P", "neighbours_ang": "3 In at 2.556, 1 In at 2.564", "bader_charge_e": -0.98}]}, "structure_r2SCAN": {"space_group": "Pbca (61)", "cell_ang": [[6.845, 0.0, 0.0], [0.0, 7.221, 0.0], [0.0, 0.0, 58.576]], "atoms_ang": ["In 6.775 1.203 0.936", "In 3.353 6.018 0.936", "P 4.212 1.204 0.937", "P 0.789 6.017 0.937", "In 6.775 4.813 3.021", "In 3.353 2.407 3.021", "P 4.212 4.814 3.020", "P 0.789 2.406 3.020", "In 6.776 1.202 5.105", "In 3.353 6.018 5.105", "P 4.212 1.204 5.106", "P 0.789 6.016 5.106", "In 6.775 4.813 7.191", "In 3.353 2.408 7.191", "P 4.212 4.815 7.189", "P 0.789 2.405 7.189", "In 6.773 1.197 9.270", "In 3.351 6.024 9.270", "P 4.211 1.208 9.277", "P 0.788 6.013 9.277", "In 6.770 4.801 11.358", "In 3.347 2.420 11.358", "P 4.218 4.815 11.349", "P 0.795 2.405 11.349", "In 6.772 1.163 13.391", "In 3.349 6.058 13.391", "P 4.199 1.216 13.429", "P 0.777 6.004 13.429", "P 3.488 4.827 15.648", "P 6.911 2.394 15.648", "In 0.916 4.773 15.685", "In 4.339 2.448 15.685", "P 3.470 1.205 17.728", "P 6.893 6.016 17.728", "In 0.917 1.190 17.718", "In 4.340 6.030 17.718", "P 3.476 4.818 19.799", "P 6.899 2.402 19.799", "In 0.914 4.808 19.807", "In 4.337 2.413 19.807", "P 3.476 1.205 21.888", "P 6.899 6.016 21.888", "In 0.912 1.202 21.886", "In 4.335 6.019 21.886", "P 3.475 4.815 23.971", "P 6.898 2.406 23.971", "In 0.912 4.813 23.972", "In 4.335 2.408 23.972", "P 3.476 1.204 26.056", "P 6.898 6.017 26.056", "In 0.912 1.203 26.056", "In 4.335 6.018 26.056", "P 3.476 4.814 28.140", "P 6.898 2.407 28.140", "In 0.912 4.813 28.140", "In 4.335 2.407 28.140", "P 3.476 1.204 30.225", "P 6.898 6.017 30.225", "In 0.912 1.203 30.224", "In 4.335 6.018 30.224", "P 3.476 4.814 32.309", "P 6.898 2.406 32.309", "In 0.912 4.813 32.309", "In 4.335 2.407 32.309", "P 3.475 1.204 34.394", "P 6.898 6.016 34.394", "In 0.912 1.202 34.393", "In 4.335 6.018 34.393", "P 3.476 4.815 36.477", "P 6.899 2.405 36.477", "In 0.912 4.813 36.479", "In 4.335 2.408 36.479", "P 3.476 1.208 38.565", "P 6.899 6.013 38.565", "In 0.914 1.197 38.558", "In 4.337 6.024 38.558", "P 3.470 4.815 40.637", "P 6.893 2.405 40.637", "In 0.917 4.801 40.647", "In 4.340 2.420 40.647", "P 3.488 1.216 42.717", "P 6.911 6.004 42.717", "In 0.916 1.163 42.679", "In 4.339 6.058 42.679", "In 6.772 4.773 44.973", "In 3.349 2.448 44.973", "P 4.199 4.827 44.936", "P 0.777 2.394 44.936", "In 6.770 1.190 47.006", "In 3.347 6.030 47.006", "P 4.218 1.205 47.016", "P 0.795 6.016 47.016", "In 6.773 4.808 49.095", "In 3.351 2.413 49.095", "P 4.211 4.818 49.088", "P 0.788 2.402 49.088", "In 6.775 1.202 51.174", "In 3.353 6.019 51.174", "P 4.212 1.205 51.176", "P 0.789 6.016 51.176", "In 6.776 4.813 53.260", "In 3.353 2.408 53.260", "P 4.212 4.815 53.259", "P 0.789 2.406 53.259", "In 6.775 1.203 55.344", "In 3.353 6.018 55.344", "P 4.212 1.204 55.344", "P 0.789 6.017 55.344", "In 6.775 4.813 57.429", "In 3.353 2.407 57.429", "P 4.212 4.814 57.428", "P 0.789 2.407 57.428"]}, "run_times": ["r²SCAN relaxation of the perfect crystal, in the DFT code (4 atoms): 10 s on 8 vCPUs (AMD EPYC).", "a search of a boundary's structures on the learned potential PET-MAD (112 atoms): 63 s on 16 vCPUs (Intel Xeon).", "r²SCAN relaxation of a fault, with single points of it and of the perfect crystal, in the DFT code (112 atoms): 993 s on 16 vCPUs (AMD EPYC).", "HSE06 single points on r²SCAN's structures, in the DFT code (112 atoms): 2,326 s on 32 vCPUs (Intel Xeon).", "PBEsol search for the perfect crystal's volume, in the DFT code (4 atoms): 5 s on 8 vCPUs (AMD EPYC).", "PBEsol single points on r²SCAN's structures, in the DFT code, 2 runs (112 atoms): 148 to 174 s each on 16 vCPUs (AMD EPYC, AMD EPYC 9755).", "LDA search for the perfect crystal's volume, in the DFT code (4 atoms): 5 s on 8 vCPUs (AMD EPYC).", "LDA single points on r²SCAN's structures, in the DFT code, 2 runs (112 atoms): 117 to 141 s each on 16 vCPUs (AMD EPYC, Intel Xeon).", "TASK single points on r²SCAN's structures, in the DFT code (112 atoms): 96 s on 32 vCPUs (AMD EPYC).", "TASK single points on r²SCAN's structures, in the DFT code (112 atoms): 21 s on one H100."]}